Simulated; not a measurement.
{"formula": "La2NiO3F2", "space_group": "Cccm", "property": "orbital make-up of the electronic states", "method": {"name": "r²SCAN+U (U = 2.4 eV on Ni), with Löwdin's projections of the states", "program": "our DFT code", "known_error": "In our tests on eleven compounds of Cr to Ni, VASP's U, which acts on other orbitals than our DFT code's, gave the d states 1 to 9 points more of the valence edge, in one made the lowest empty state another band's, and moved the d states' centre up by up to 0.4 eV and the anion's p down by up to 0.6 in the five where those were compared, while another choice of orbitals often changes a share by 10 to 60% of itself."}, "notes": ["Our DFT code projects the states on free atoms' orbitals, made orthogonal by Löwdin's method, and our own script averages over energy, so counts and shares are approximate.", "A shell's centre is the mean energy of the middle 80% of its filled states, over all its element's atoms, and its marks are the means around their 10% and 90% points. Its count includes its share of the bonds, so a formally empty shell has one too.", "What a shell has below the lowest energy that is counted, as in the 2s bands of N, O and F, is left out, so its count can be short.", "Energies are from the valence-band top, and states are counted down to −12 eV. A shell may have gaps between its marks, so its centre is a mean and needn't be a level. Weight in a distant band can pull a mark far out, and the centre too.", "The U lowers the filled states of the shell that it acts on and raises the empty ones, so these figures depend on its size.", "The shares of the highest filled and the lowest empty state are means over any states that are degenerate with them. Those within 0.3 eV can differ, since a flatter band nearby can outweigh that state.", "The rest of the states lies in shells that aren't named, such as most elements' outer s, or in no orbital, as between the atoms. Most metals' empty p shells aren't projected on, so their neighbours' counts and shares take in part of that weight.", "The d shell of La is wide enough to take in part of the neighbours' states, so its weight in the filled states can be too high.", "The f shell of La is empty in the free atom, so its count is mixed in from other states, and its weight in the filled states depends much on the projection.", "The remaining notes are on the crystal's structure and ground state.", "In our tests on oxides of divalent Mn or Ni, the gap in r²SCAN with a U was mostly too narrow, by up to 1.8 eV.", "r²SCAN+U can choose the wrong magnetic order, or give one to a crystal that really has none."], "values": {"filled_shells": {"La 5d": {"electrons_per_atom": 1.1, "centre_eV": -3.05, "lower_mark_eV": -5.3, "upper_mark_eV": -1.2}, "La 4f": {"electrons_per_atom": 0.2, "centre_eV": -2.05, "lower_mark_eV": -4.7, "upper_mark_eV": -0.9}, "Ni 3d": {"electrons_per_atom": 8.2, "centre_eV": -3.02, "lower_mark_eV": -5.3, "upper_mark_eV": -0.9}, "O 2p": {"electrons_per_atom": 4.9, "centre_eV": -1.97, "lower_mark_eV": -4.2, "upper_mark_eV": -0.8}, "F 2p": {"electrons_per_atom": 5.6, "centre_eV": -4.78, "lower_mark_eV": -5.6, "upper_mark_eV": -3.1}}, "shares_within_0.3_eV_of_the_valence_band_top_percent": {"O 2p": 68, "Ni 3d": 26, "La 5d": 1, "La 4f": 1, "the rest": 4}, "shares_within_0.3_eV_of_the_conduction_band_bottom_percent": {"Ni 3d": 85, "F 2p": 5, "La 5d": 3, "O 2p": 1, "La 4f": 1, "the rest": 4}, "shares_of_the_highest_filled_state_percent": {"O 2p": 74, "Ni 3d": 21, "La 4f": 1, "La 5d": 1, "the rest": 3}, "shares_of_the_lowest_empty_state_percent": {"Ni 3d": 83, "La 5d": 6, "F 2p": 3, "La 4f": 1, "O 2p": 1, "the rest": 6}}, "structure": {"cell": {"a": 5.802, "b": 12.98, "c": 5.65}, "sites": [["La", "8l", 0.2153, 0.8912, 0], ["Ni", "4e", 0.25, 0.25, 0], ["O", "4a", 0, 0, 0.25], ["O", "8h", 0, 0.2265, 0.25], ["F", "8l", 0.1381, 0.4094, 0]], "relaxed_in": "r²SCAN+U (U = 2.4 eV on Ni)", "starting_structure": "a calculated one from the Open Quantum Materials Database"}, "ground_state": {"method": "r²SCAN+U", "program": "our DFT code", "energy_above_hull_meV_per_atom": 108, "magnetic_order": "antiferromagnetic"}, "run_times": {"this_property": ["Our DFT code, r²SCAN+U single point with density of states (16 atoms, 5×5×5 k-mesh, 1,210-point k-mesh for the density of states, spin-polarised): 59 s on 16 vCPUs (AMD EPYC)."]}}